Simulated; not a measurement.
{"formula": "NiV3S6", "space_group": "P-1", "property": "magnetic ground state among collinear orders", "method": {"name": "r²SCAN", "program": "dft", "known_error": "On metals of V to Ni other than oxides and halides in our tests, it told rightly whether a magnet has a net moment or is an antiferromagnet in 82 of 96, made strong magnets' net moments 14% too large on average, and gave moments to 13 of 22 that have no magnetic order."}, "notes": ["The moments are spins alone, and a site's is that within a sphere whose radius is about 0.4 of its atom's shortest bond.", "A label such as V1 counts that element's sites, in the structure's order.", "The polarisation is averaged over about 0.1 eV.", "Without a U, r²SCAN can turn an insulating sulfide or selenide with moments into a metal, as r²SCAN did GaV₄S₈ in our tests, though most such metals had no gap in HSE06 either.", "r²SCAN can give a metal moments that are too large, or that the real one lacks, and can choose the wrong order."], "caution": "Some of these results are doubtful; see the notes after them.", "structure": {"cell": {"a": 5.821, "b": 5.845, "c": 6.478, "alpha": 64.73, "beta": 64.58, "gamma": 60.82}, "sites": [["Ni", "1a", 0, 0, 0], ["V", "1h", 0.5, 0.5, 0.5], ["V", "2i", 0.1948, 0.1797, 0.4768], ["S", "2i", 0.0877, 0.7658, 0.7348], ["S", "2i", 0.2451, 0.5914, 0.2488], ["S", "2i", 0.4109, 0.0905, 0.7535]], "relaxed_in": "r²SCAN", "starting_structure": "a calculated one from the Materials Project"}, "values": {"magnetic_order": "ferrimagnetic", "kind_of_order_is_decided_in_this_method": true, "net_moment_μB_per_formula_unit": 3.0, "magnetisation_T": 0.21, "site_moments_μB": {"Ni": -1.17, "V1": 1.49, "V2": 1.33, "S2": -0.12, "S1": -0.11, "S3": -0.12}, "spin_polarisation_at_fermi_level_percent": 100, "whole_band_gap_of_the_insulating_spin_eV": 0.56, "list_of_orders": [{"order": "the ground state's order (spins opposed in all of the Ni–V pairs at 2.91 Å, none of the V–V pairs at 3.34 Å, all of the Ni–V pairs at 4.30 Å and all at 4.37 Å)", "energy_meV_per_magnetic_atom": -4.4}, {"order": "spins opposed in none of the Ni–V pairs at 2.91 Å, 2/3 of the V–V pairs at 3.34 Å, 2/3 of the Ni–V pairs at 4.30 Å and 2/3 at 4.37 Å", "energy_meV_per_magnetic_atom": -2.0}, {"order": "spins opposed in none of the Ni–V pairs at 2.91 Å, 2/3 of the V–V pairs at 3.34 Å, none of the Ni–V pairs at 4.30 Å and all at 4.37 Å", "energy_meV_per_magnetic_atom": 0}]}, "ground_state": {"method": "r²SCAN", "program": "dft", "energy_above_hull_meV_per_atom": 37}, "notes_on_the_results": {"notes": ["By their coarse meshes of k-points, the list's energies can be several meV off.", "The crystal's relaxation began in space group R-3 with 10 atoms in the primitive cell, and didn't keep that symmetry.", "Spins are opposed in all of the Ni–V2 pairs at 2.95 Å and in none of the V2–V2 pairs at 3.20 Å.", "This is the lowest state found from 12 collinear starts. The list's distances and energies, per Ni or V atom, are from rougher runs with fewer k-points, on the structure to which parallel spins first relaxed. With the two compared states relaxed and with the full k-points, this state lies 18.3 meV per Ni or V atom below the state that parallel spins led to. Some spins of a parallel start turned over by themselves, so there is no relaxed parallel state to compare with. The list leaves out further states, from +7.6 up.", "This order ends lower than in the list, after a relaxation that strains the crystal by up to 2.3% and shifts atoms by up to 0.14 Å.", "The state that parallel spins led to gains 14.1 meV per Ni or V atom by a distortion that changes the crystal's symmetry, to which an opposed order led, and the comparison allows for that.", "It is a half-metal, with its gap in the minority spin."]}}